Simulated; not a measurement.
{"formula": "C10H10O2", "space_group": "P-1", "property": "refractive index and optical absorption", "method": {"name": "r²SCAN+rVV10 by independent particles, moved to HSE06's gap, without excitons, local fields, phonons or spin–orbit coupling", "program": "dft", "known_error": "In our tests on three crystals of molecules or rare-gas atoms the refractive index was 6 to 9% too high, partly because their relaxed cells are denser than the measured ones."}, "notes": ["Local fields, which are strong in a molecule or a molecular ion, would lower the index most along its bonds, and can halve the birefringence, though they hardly changed a carbonate's.", "The onsets rest on HSE06's gap, which is too narrow in such crystals, and leave out excitons, which lower a real edge and so take back much of that error, or reverse it. In our two tests, that gap lay 0.3 and 0.4 eV above the measured edge of absorption.", "Coordinates of k are in the reciprocal axes of the conventional cell.", "The remaining notes are on the crystal's structure and ground state.", "In a crystal of molecules, the gap in r²SCAN+rVV10 was typically 35 to 45% narrower than by G₀W₀ in our tests."], "structure": {"cell": {"a": 7.24, "b": 7.114, "c": 8.724, "alpha": 96.56, "beta": 96.43, "gamma": 116.12}, "sites": [["C", "2i", 0.0387, 0.247, 0.1933], ["C", "2i", 0.0502, 0.2584, 0.0407], ["C", "2i", 0.0772, 0.7586, 0.2369], ["C", "2i", 0.1133, 0.7622, 0.0809], ["C", "2i", 0.2101, 0.2722, 0.3102], ["C", "2i", 0.2325, 0.7759, 0.3568], ["C", "2i", 0.3067, 0.781, 0.051], ["C", "2i", 0.4215, 0.3189, 0.2717], ["C", "2i", 0.4225, 0.7969, 0.3233], ["C", "2i", 0.4603, 0.7995, 0.1697], ["H", "2i", 0.1044, 0.7841, 0.7623], ["H", "2i", 0.1132, 0.2521, 0.6225], ["H", "2i", 0.1958, 0.2857, 0.0025], ["H", "2i", 0.2012, 0.773, 0.4755], ["H", "2i", 0.3352, 0.7808, 0.9318], ["H", "2i", 0.4336, 0.17, 0.2578], ["H", "2i", 0.3909, 0.1857, 0.8549], ["H", "2i", 0.4521, 0.3865, 0.1661], ["H", "2i", 0.4578, 0.1909, 0.5836], ["H", "2i", 0.4588, 0.5708, 0.6294], ["O", "2i", 0.1083, 0.2616, 0.7352], ["O", "2i", 0.1835, 0.2522, 0.4465]], "relaxed_in": "r²SCAN+rVV10", "starting_structure": "a measured one from the Crystallography Open Database"}, "values": {"refractive_index_at_long_wavelengths": 1.87, "electronic_permittivity": 3.58, "refractive_index_at_589_nm": 2.0, "refractive_index_at_589_nm_by_polarisation": {"nearly perpendicular to the ac plane": 1.56, "at 20° from a": 1.9, "at 26° from c": 2.52}, "birefringence_at_long_wavelengths": 0.698, "birefringence_at_589_nm": 0.959, "abbe_number": 7.0, "onset_of_direct_absorption_at_1_per_μm_eV": 3.14, "onset_above_band_gap_eV": 0.03, "onset_of_direct_absorption_at_10_per_μm_eV": 3.16, "direct_absorption_at_589_nm_per_μm": 0, "efficiency_of_an_ideal_solar_cell_0.5_μm_thick_by_direct_absorption_percent": 3.1}, "ground_state": {"method": "r²SCAN+rVV10", "program": "dft", "energy_above_hull_meV_per_atom": 181, "magnetic_order": "none"}, "notes_on_the_results": {"notes": ["Every transition is moved up by 0.73 eV, which makes the least direct gap 3.14 eV, as in HSE06. The band gap in HSE06 is 3.11 eV, and without phonons nothing is absorbed between the two.", "The transition across r²SCAN+rVV10's least direct gap, at a point near k = (−0.55, 0.42, 0.04), is allowed: its Kane energy 2|p|²/m is 1.13 eV, as a mean over polarisations.", "Some polarisation reaches 1 per μm at 3.14 eV, and at 3.55 eV all of them do, a spread of 0.41 eV. The first polarisation lies at 16° from c and the last at 50° from b, 90° apart.", "Up to 10 eV, the mean ε₂, smoothed by 0.1 eV, has peaks of 6.0 at 3.3 eV, 4.8 at 3.7 eV, 3.9 at 6.0 eV and 1.1 at 7.2 eV.", "The mean indices, the absorption, its onsets and the efficiency are from n and k averaged over the three principal polarisations, whose permittivities are the eigenvalues of the complex tensor. The electronic permittivity is the mean of those eigenvalues in the static limit, and so needn't be the mean index squared.", "Sunlight (AM1.5G) offers 1.3 mA/cm² above the band gap of 3.11 eV, of which a film 500 nm thick on a mirror, with no reflection at its front, absorbs 1.2. With only the radiative loss of a perfect absorber with that gap, a film's efficiency would be 3.1%.", "At photon energies where a polarisation has a negative ε₁ and an ε₂ under 0.05, it reflects light and hardly absorbs it, so its k counts as zero in the absorption, the onsets and the efficiency.", "The remaining notes are on the crystal's structure and ground state.", "Its volume ends 8% smaller than in the measured structure from which it began. The calculation leaves out thermal and zero-point expansion."]}, "run_times": {"this_property": ["HSE06 single point with band energies (44 atoms, 36 k-points, bands at 8 k-points): 25 s on 32 vCPUs (AMD EPYC).", "r²SCAN+rVV10 single point with independent-particle optics (44 atoms, 48 k-points, 163 bands, k·p interpolation between the k-points): 35 s on 16 vCPUs (Intel Xeon).", "r²SCAN+rVV10 single point with independent-particle optics (44 atoms, 48 k-points, 1 k-point for the optics, 56 empty bands): 21 s on 16 vCPUs (AMD EPYC).", "Together these used 28 vCPU-minutes."]}}